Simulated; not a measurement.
{"step": "CCN* → CN* + C*", "face": "RuAl(100)", "about": "Part of a survey of atoms and small clusters of C, B, Si and P, some with N or O, which a precursor or co-reactant might leave in the thermal atomic layer deposition of RuAl on itself. The slab was cut from the crystal at rev-vdW-DF2's lattice (a = 2.993 Å), and is 8.8 Å thick, with its lowest 57% of atoms held and Al outermost. In rev-vdW-DF2 it had the lowest surface energy of 8 endings of 5 low-index faces that aren't polar, each in its smallest cell, at chemical potentials midway between those of the film's equilibria with its two neighbouring solids. In rev-vdW-DF2's tests of this slab with Cl, CO and an adatom, a finer k-mesh than the energies' moved an energy of adsorption by up to 0.02 eV (0.9%), a wider cell (where the site was the same) by 0.02 eV (0.9%), and more held layers by 0.02 eV (1.2%), where the percentages are of those energies' mean size.", "method": "Plane-wave PAW DFT in our DFT code. rev-vdW-DF2 made the structures and vibrations, from starts that learned potentials proposed, and r²SCAN+rVV10, optB88-vdW and RPBE are single points on those structures. optB88-vdW is close kin to rev-vdW-DF2, so their agreement shows little, and RPBE has no dispersion, so it binds large fragments too weakly. A star marks what is adsorbed. Each fragment is alone in its cell on a clean face, where a film that grows is crowded and rough. Energies are electronic, with no zero-point energy unless they say so. The slab is Al48Ru36, with its lowest 48 atoms held, in a cell of 1.07 nm² by 25 Å, with a dipole correction. Its k-mesh is 2×2 shifted for structures and 3×3 for energies, which are extrapolated from a Gaussian smearing of 0.2 eV. Each energy had a search for lower electronic states. rev-vdW-DF2's also tested for a magnet, and the other methods have spin only where it found one. Wavenumbers are with the slab held still, so by the reduced mass the stretch of a bond to one of its atoms is too low, by up to about half where that atom is much the lighter. Reactants and products are each at their lowest found, and apart, from runs that aren't among those timed here. Atoms count as bonded within 1.22 times the sum of their covalent radii plus 0.1 Å, and hollows of different stacking aren't told apart.", "search": "The learned potential PET-MAD began 18 scans and 40 guesses with the bonds half made, and refined the lowest, which it also tried at 24 other places. Another learned potential climbed from 32 copies of the lowest tops. DFT tried 2 of the lowest paths, and a lower one may exist. Moves between sites and conformers are taken to be faster than the step. One calculator jumped between all these structures, which is the likely cause of any warning on its trajectory's energy.", "known_errors": ["Against 15 barriers of small molecules on Ru, Rh, Ir and NiAl, derived from measurements (three are those of functionals that match molecular beams, one of them RPBE), the mean absolute error was 0.41 eV (46% of the mean size) in rev-vdW-DF2, 0.50 (55%) in r²SCAN+rVV10, 0.35 (39%) in optB88-vdW and 0.16 (18%) in RPBE. On average rev-vdW-DF2 put the 7 from the gas 0.56 eV (77%) too low, the 5 splittings on the surface 0.29 eV (31%) too low and the 3 recombinations 0.28 eV (22%) too high. In rev-vdW-DF2, 29 differences between them of over 0.2 eV (0.87 on average) were 58% off, and 86% had the right sign. So rev-vdW-DF2 missed our pass mark (0.2 eV and 25%, with differences under 50% off and 85% right in sign). RPBE met it. Trends between faces are barely tested. No measured case had a halogen, a precursor or a large ligand, or was on Mo or a silicide.", "No measured case had B, Si, P, a bare cluster or a C–C scission, and the error in an energy of formation grows with each atom.", "A random 162 steps were searched again on PET-MAD alone, about three times as hard and from another seed. In rev-vdW-DF2 its top was over 0.1 eV lower (about 14% of a typical barrier) in 24, and that much higher in 11. Only 10 of the lower ones were converged saddles that lead to the products, and those were at most 0.5 eV lower.", "As a test of the program alone, VASP made r²SCAN+rVV10 single points on the same structures for 1099 steps of smaller fragments without spin. Its barriers differed from our DFT code's by a mean 0.004 eV (0.6% of their mean size), and by at most 0.03."], "outcome": "The top is a saddle that was converged on DFT's forces, with a negative curvature along its mode. DFT relaxations from its two sides gave the structures before and after it. Those could stop at 0.05 eV/Å, so either may be a shelf and no true minimum.", "top_above_the_reactants_eV": {"rev-vdW-DF2": 1.82, "r²SCAN+rVV10": 2.0, "optB88-vdW": 1.81, "RPBE": 1.86, "range": "0.19 eV, 10% of their mean size (0.19 eV without RPBE)"}, "reaction_energy_eV": {"rev-vdW-DF2": 0.82, "r²SCAN+rVV10": 1.02, "optB88-vdW": 0.73, "RPBE": 0.49, "range": "0.53 eV, 69% of their mean size (0.29 eV without RPBE)", "signs": "agree"}, "rates": {"about": "By transition-state theory, at kT/h over the highest in free energy of the top and the two sides, with no tunnelling, diffusion or count of equivalent paths. Where two fragments meet, a constant is per site, and is to be multiplied by both coverages. The adsorbate's atoms vibrate harmonically on a rigid slab, with imaginary modes and those under 50 cm⁻¹ raised to that, which understates the entropy of what is loosely bound.", "°C": [200, 300, 400], "forward": {"rev-vdW-DF2_zero_point_change_to_the_top_eV": -0.08, "rev-vdW-DF2_prefactor_over_the_top_at_300_°C_per_s": "9.7e+12", "log10_rate_constant_per_s": {"rev-vdW-DF2": [-5.6, -2.3, 0.0], "r²SCAN+rVV10": [-7.5, -3.9, -1.3], "optB88-vdW": [-5.5, -2.2, 0.1], "RPBE": [-6.0, -2.6, -0.2], "range": [2.0, 1.7, 1.4], "range_without_RPBE": [2.0, 1.7, 1.4]}}, "backward": {"rev-vdW-DF2_zero_point_change_to_the_top_eV": -0.02, "rev-vdW-DF2_prefactor_over_the_top_at_300_°C_per_s": "5.9e+11", "log10_rate_constant_per_s": {"rev-vdW-DF2": [1.3, 3.1, 4.4], "r²SCAN+rVV10": [1.5, 3.3, 4.5], "optB88-vdW": [0.4, 2.4, 3.8], "RPBE": [-2.6, -0.1, 1.7], "range": [4.1, 3.4, 2.8], "range_without_RPBE": [1.1, 0.9, 0.7]}}}, "in_rev-vdW-DF2": {"apart": {"CCN*": "C to 2 Al; C to 1 Al; N to 1 Al", "C*": "C to 4 Al and 1 Ru", "CN*": "C to 1 Al"}, "along_the_path": {"before": {"eV_against_the_top_on_the_structures_mesh": -1.84, "parting_C1–C2_Å": 1.35, "bonded": "C to 2 Al; C to 1 Al; N to 1 Al"}, "top": {"eV_against_the_top_on_the_structures_mesh": 0.0, "parting_C1–C2_Å": 1.98, "bonded": "C to 2 Al and 1 Ru; C to 2 Al; N to 1 Al"}, "after": {"eV_against_the_top_on_the_structures_mesh": -0.55, "parting_C1–C2_Å": 3.17, "bonded": "C to 2 Al and 2 Ru; C to 2 Al; N to 1 Al"}}, "at_the_top": {"bonds_to_the_slab_Å": {"C1–Al(s)": [1.92, 1.93], "C1–Ru(s)": [2.18], "C2–Al(s)": [2.11, 2.35], "N3–Al(s)": [2.01]}, "own_bonds_Å": {"C2–N3": 1.21}, "bader_charge_e": -2.7, "bader_charges_e": {"C1": -1.6, "C2": 0.37, "N3": -1.47}, "work_function_eV": {"clean": 3.36, "with_it": 4.12}, "d_band_centre_of_the_bonded_atoms_when_clean_eV": -1.24, "largest_move_of_a_slab_atom_Å": 0.24, "wavenumbers_cm-1": "379i 186 215 270 318 385 437 694 1754", "structure_Å": "C1 0.00 0.00 0.77; C2 1.38 -1.06 1.72; N3 2.34 -0.42 2.07; Ru(s) 0.63 -0.38 -1.28; Al(s) -1.56 -0.93 0.15; Al(s) 0.30 1.81 0.18; Al(s) 2.74 0.04 0.15; Al(s) 1.03 -2.42 0.14"}}, "run_times": ["a search for a fragment's poses with the learned potential PET-MAD (87 atoms): 554 s on 16 vCPUs (Intel Xeon).", "a search for a step's saddles with the learned potential PET-MAD (87 atoms): 250 s on 16 vCPUs (AMD EPYC).", "rev-vdW-DF2 search for a saddle and its ends in our DFT code, with the learned potential PET-MAD choosing the steps (87 atoms): 961 s on 16 vCPUs (Intel Xeon).", "rev-vdW-DF2 relaxation of a slab in our DFT code (84 atoms): 28 s on 16 vCPUs (AMD EPYC).", "rev-vdW-DF2 single point on a slab in our DFT code, with a search for lower electronic states, 3 runs (84 to 87 atoms): 19 to 314 s each on 16 vCPUs (AMD EPYC, Intel Xeon).", "r²SCAN+rVV10 single point on a slab in our DFT code, with a search for lower electronic states, 2 runs (84 to 87 atoms): 89 to 164 s each on 16 vCPUs (AMD EPYC, Intel Xeon).", "optB88-vdW single point on a slab in our DFT code, with a search for lower electronic states, 2 runs (84 to 87 atoms): 42 to 129 s each on 16 vCPUs (AMD EPYC, Intel Xeon).", "RPBE single point on a slab in our DFT code, with a search for lower electronic states, 2 runs (84 to 87 atoms): 21 to 79 s each on 16 vCPUs (AMD EPYC, Intel Xeon).", "searches for saddles and their ends with a learned potential, and not DFT (87 atoms): 17 s on one shared H100.", "rev-vdW-DF2 force constants of an adsorbate by finite differences in our DFT code (87 atoms): 556 s on 16 vCPUs (Intel Xeon)."]}